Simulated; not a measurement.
{"formula": "Y3AlO6", "space_group": "R-3", "property": "Seebeck coefficient against doping and temperature", "of": {"carriers": "holes"}, "method": {"name": "Boltzmann equation at a constant relaxation time, on r²SCAN's bands with spin–orbit coupling", "program": "The DFT code and BoltzTraP2 26.3.1", "known_error": "In our only tests with gaps over 1 eV in r²SCAN, on three oxides and TiCoSb, whose gaps reach 2.2 eV, it fell short of all 14 measured coefficients, typically by a third."}, "notes": ["BoltzTraP2 interpolated the bands from 157 k-points that symmetry leaves distinct, and misses further points near the edges by about 2 meV.", "Each mass is that of one parabolic band with as many holes and the same conductivity or Seebeck coefficient.", "The values without an axis are for grains of all orientations side by side.", "While one sign of carrier conducts, the coefficient depends on how the relaxation time changes with energy, and not on its length. The second set of values has scattering in proportion to the density of states, which in doped crystals missed measurements by more, nearly always falling short, and sometimes had the wrong sign.", "Doping only moves the Fermi level in the static crystal's bands, which is crude at 10²¹ per cm³. Phonon drag and polarons are left out, and whether the crystal can be so doped or so heated isn't calculated.", "The remaining notes are on the crystal's structure and ground state.", "The gap in r²SCAN is typically 20 to 30% too narrow, by our tests."], "caution": "Some of these results are doubtful; see the notes after them.", "values": {"net_doping_per_cm3": [1e+18, 1e+19, 1e+20, 1e+21], "seebeck_coefficient_microvolt_per_K": {"300 K": [700, 502, 305, 116], "600 K": [772, 574, 376, 182], "900 K": [816, 618, 420, 224]}, "seebeck_coefficient_with_scattering_by_density_of_states_microvolt_per_K": {"300 K": [656, 458, 262, 78], "600 K": [730, 531, 333, 140], "900 K": [774, 576, 378, 181]}, "seebeck_coefficient_by_axis_microvolt_per_K": {"a": {"300 K": [700, 502, 305, 116], "600 K": [775, 577, 379, 187], "900 K": [821, 623, 425, 230]}, "c": {"300 K": [701, 503, 305, 116], "600 K": [767, 569, 371, 176], "900 K": [808, 609, 411, 214]}}, "conductivity_over_relaxation_time_1e18_per_ohm_m_s": {"300 K": [0.012, 0.12, 1.2, 10], "600 K": [0.0085, 0.085, 0.84, 7.5], "900 K": [0.0062, 0.062, 0.61, 5.6]}, "conductivity_over_relaxation_time_by_axis_1e18_per_ohm_m_s": {"a": {"300 K": [0.011, 0.11, 1.1, 9.4], "600 K": [0.0079, 0.079, 0.78, 7.0], "900 K": [0.0058, 0.058, 0.58, 5.3]}, "c": {"300 K": [0.014, 0.14, 1.4, 12], "600 K": [0.0098, 0.098, 0.97, 8.6], "900 K": [0.0069, 0.069, 0.68, 6.2]}}, "fermi_level_below_the_valence_band_top_eV": {"300 K": [-0.15, -0.09, -0.03, 0.05], "600 K": [-0.36, -0.24, -0.12, 0.01], "900 K": [-0.6, -0.42, -0.24, -0.05]}, "conductivity_mass_in_electron_masses": {"300 K": [2.3, 2.3, 2.3, 2.7], "600 K": [3.3, 3.3, 3.3, 3.8], "900 K": [4.6, 4.6, 4.6, 5.0]}, "seebeck_mass_in_electron_masses": {"300 K": [5.0, 5.0, 4.9, 4.3], "600 K": [4.3, 4.3, 4.3, 4.1], "900 K": [4.1, 4.1, 4.0, 3.9]}, "highest_power_factor_over_relaxation_time_1e10_W_per_m_K2_s": {"300 K": 16, "600 K": 25, "900 K": 28}, "doping_at_that_power_factor_per_cm3": {"300 K": 5e+20, "600 K": 1e+21, "900 K": 1e+21}, "seebeck_coefficient_at_that_power_factor_microvolt_per_K": {"300 K": 176, "600 K": 182, "900 K": 224}, "gap_of_these_bands_eV": 5.27}, "structure": {"cell": {"a": 9.245, "c": 10.576}, "sites": [["Y", "18f", 0.042, 0.2681, 0.2023], ["Al", "3a", 0, 0, 0], ["Al", "3b", 0, 0, 0.5], ["O", "18f", 0.0273, 0.1809, 0.8911], ["O", "18f", 0.0284, 0.1955, 0.4033]], "relaxed_in": "r²SCAN", "starting_structure": "a calculated one from the Materials Project"}, "ground_state": {"method": "r²SCAN", "program": "dft", "energy_above_hull_meV_per_atom": 59, "magnetic_order": "none"}, "notes_on_the_results": {"notes": ["The bands have a gap of 5.27 eV, against a gap of 5.27 eV without spin–orbit coupling.", "Within 0.3 eV of their top, the valence bands have maxima at the zone-boundary point k = (0.5, 0.5, 0) (3 valleys), at the zone-boundary point k = (0, 1, 0.5) (one valley, 0.18 eV lower), at the zone-boundary point k = (0, 1, 0.5) (one valley, 0.21 eV lower), at the zone-boundary point k = (0, 1, 0.5) (one valley, 0.23 eV lower) and further off at other points. Here k is in the reciprocal axes of the conventional cell. Valleys with a barrier of under 15 meV between them count as one.", "The highest power factor is sought among the dopings of 10¹⁷ to 10²¹ per cm³ that give the coefficient the carriers' own sign, and leave the Fermi level within 0.5 eV of the gap. At 600 and 900 K it is still rising at one of those limits.", "The remaining notes are on the crystal's structure and ground state.", "Another structure of this formula, one from the Materials Project in space group Cmc2_1, lies 43 meV per atom below the crystal."]}, "run_times": {"this_property": ["r²SCAN+SOC single point with band energies, 3 runs (20 atoms, 54 k-points): from 13 s (bands at 3 k-points) to 63 s (bands at 154 k-points) on 16 vCPUs (AMD EPYC), summing to 92 s.", "BoltzTraP2, band interpolation and Boltzmann transport (20 atoms, 21 bands, 157 irreducible k-points): 6 s on 4 vCPUs (AMD EPYC).", "BoltzTraP2, band interpolation and search for valleys (20 atoms, 21 bands, 157 irreducible k-points): 3 s on 4 vCPUs (AMD EPYC).", "Together these used 25 vCPU-minutes."]}}